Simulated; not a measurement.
{"formula": "C10H2F4", "space_group": "P2_1/c", "property": "orbital make-up of the electronic states", "method": {"name": "r²SCAN+rVV10, with Löwdin's projections of the states", "program": "our DFT code", "known_error": "In our tests on 61 crystals, our DFT code and VASP agreed within 0.05 eV on a centre and 1 point on a share nine times in ten, but another choice of orbitals often changes a share by 10 to 60% of itself, and typically moves a centre by 0.1 eV, or by 0.3 for an early metal's d and 0.7 for a metal's p."}, "notes": ["Our DFT code projects the states on free atoms' orbitals, made orthogonal by Löwdin's method, and our own script averages over energy, so counts and shares are approximate.", "A shell's centre is the mean energy of the middle 80% of its filled states, over all its element's atoms, and its marks are the means around their 10% and 90% points. Its count includes its share of the bonds, so a formally empty shell has one too.", "What a shell has below the lowest energy that is counted, as in the 2s bands of N, O and F, is left out, so its count can be short.", "Energies are from the valence-band top, and states are counted down to −12 eV. A shell may have gaps between its marks, so its centre is a mean and needn't be a level. Weight in a distant band can pull a mark far out, and the centre too.", "The shares of the highest filled and the lowest empty state are means over any states that are degenerate with them. Those within 0.3 eV can differ, since a flatter band nearby can outweigh that state.", "The rest of the states lies in shells that aren't named, such as most elements' outer s, or in no orbital, as between the atoms.", "The remaining notes are on the crystal's structure and ground state.", "In a crystal of molecules, the gap in r²SCAN+rVV10 was typically 35 to 45% narrower than by G₀W₀ in our tests."], "values": {"filled_shells": {"C 2p": {"electrons_per_atom": 2.6, "centre_eV": -4.78, "lower_mark_eV": -9.7, "upper_mark_eV": -0.7}, "H 1s": {"electrons_per_atom": 0.6, "centre_eV": -7.64, "lower_mark_eV": -9.6, "upper_mark_eV": -6.7}, "F 2p": {"electrons_per_atom": 5.2, "centre_eV": -6.19, "lower_mark_eV": -9.5, "upper_mark_eV": -3.6}}, "shares_within_0.3_eV_of_the_valence_band_top_percent": {"C 2p": 94, "F 2p": 6, "the rest": 1}, "shares_within_0.3_eV_of_the_conduction_band_bottom_percent": {"C 2p": 94, "F 2p": 3, "the rest": 3}, "shares_of_the_highest_filled_state_percent": {"C 2p": 93, "F 2p": 6, "the rest": 1}, "shares_of_the_lowest_empty_state_percent": {"C 2p": 94, "F 2p": 3, "the rest": 3}}, "structure": {"cell": {"a": 6.003, "b": 11.406, "c": 5.562, "beta": 101.17}, "sites": [["C", "4e", 0.0845, 0.1016, 0.1185], ["C", "4e", 0.1126, 0.5524, 0.3249], ["C", "4e", 0.1937, 0.0505, 0.9486], ["C", "4e", 0.2238, 0.6032, 0.1495], ["C", "4e", 0.3221, 0.6464, 0.0018], ["H", "4e", 0.4084, 0.686, 0.8724], ["F", "4e", 0.17, 0.1989, 0.232], ["F", "4e", 0.3806, 0.1008, 0.9006]], "relaxed_in": "r²SCAN+rVV10", "starting_structure": "a measured one from the Crystallography Open Database"}, "ground_state": {"method": "r²SCAN+rVV10", "program": "our DFT code", "energy_above_hull_meV_per_atom": 579, "magnetic_order": "none"}, "notes_on_the_results": {"notes": ["The remaining notes are on the crystal's structure and ground state.", "Its volume ends 6% smaller than in the measured structure from which it began. The calculation leaves out thermal and zero-point expansion."]}, "run_times": {"this_property": ["Our DFT code, r²SCAN+rVV10 single point with density of states (32 atoms, 75 k-points, 500-point k-mesh for the density of states): 43 s on 16 vCPUs (AMD EPYC)."]}}